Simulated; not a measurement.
{"formula": "SrNbO3", "space_group": "Pm-3m", "property": "dilute substitutional solute", "of": {"solute": "Si"}, "method": {"name": "r²SCAN supercell, relaxed in a fixed cell and corrected for its strain", "program": "dft", "known_error": "In pure non-magnetic metals, plain r²SCAN missed 22 measured heats of solution by 0.13 eV on average and up to 0.5, 32 changes of volume by 0.6 Å³ and up to 3.8, with transition metals' the worst, and 18 bindings with a vacancy by 0.07 eV and up to 0.2, and all three heats at saturation were 0.3 to 0.7 eV too high; no compound was checked."}, "notes": ["One atom of Si took the place of one of Nb or O or Sr in a supercell of 60 atoms that repeats every 9.9 Å, and the atoms were relaxed in the fixed cell. Each of three unlike sites was calculated.", "The remaining notes are on the crystal's structure and ground state.", "A measured crystal that otherwise matches it is reported with a distortion to a lower symmetry, which the calculated one lacks."], "values": {"replaces": "Nb", "heat_of_solution_from_its_element_eV": 0.89, "chemical_potential_of_the_replaced_atom_for_that_heat_from_its_element_eV": -0.12, "heat_of_solution_at_saturation_eV": 2.65, "change_of_volume_Å3_per_solute_atom": -13.7, "strongest_binding_with_a_neighbouring_vacancy_that_is_not_rare_at_that_chemical_potential_eV": null}, "structure": {"cell": {"a": 4.038}, "sites": [["Sr", "1a", 0, 0, 0], ["Nb", "1b", 0.5, 0.5, 0.5], ["O", "3c", 0, 0.5, 0.5]], "relaxed_in": "r²SCAN", "starting_structure": "a calculated one from the Materials Project"}, "ground_state": {"method": "r²SCAN", "program": "dft", "energy_above_hull_meV_per_atom": 4, "magnetic_order": "none"}, "notes_on_the_results": {"notes": ["With a vacancy of Nb at 4.04 Å, a check fails. It seems to shift the Fermi level of so small a supercell, which can make its energy far too high. So any figure below for the binding energy is only as calculated, and doesn't count as a value.", "Its heat of solution on Nb is 0.89 eV, counted from Si (space group Fd-3m). That is for the growth of the host that favours the solute most, with a chemical potential, counted from the element at 0 K, of −0.12 eV for Nb, in equilibrium with solid Sr₄Nb₂O₉ from the Materials Project, solid Sr₇Nb₆O₂₁ from the Materials Project and solid SrNb₂O₄ from the Materials Project. The heat would be 3.78 eV on O and 4.56 eV on Sr, in the growth that favours each. At saturation the heat on Nb is 2.65 eV, with chemical potentials, counted from the elements at 0 K, of −1.76 eV for Si and −0.12 eV for Nb, in equilibrium with solid Sr₄Nb₂O₉ from the Materials Project, solid Sr₇Nb₆O₂₁ from the Materials Project, solid SrNb₂O₄ from the Materials Project and solid Nb₅Si₃ from the Materials Project. The higher the heat at saturation, the less dissolves.", "With the Si on Nb, relaxing moves the nearest atoms: 6 O by 0.17 Å inwards. The Si stays on the site, and as nearest neighbours has 6 O at 1.85 Å. By the cell's stress and the host's bulk modulus, each atom of Si would shrink the crystal by 13.7 Å³, or 104% of a mean atom's volume. For the fixed cell's strain, 0.09 eV has been taken off its energy there. For a large misfit, larger cells changed the heats by up to 0.2 eV in our three tests, and may change them by more. The solute is set against the supercell relaxed without it, which lies 0.15 eV under the undistorted crystal. This state has no moments, and no run started with one on the solute.", "On O the Si would change the volume by +16.2 Å³, and has 2 Nb at 2.27 Å. On Sr it would change the volume by +2.0 Å³, ends 1.06 Å off the site, and has 2 O at 1.80 to 1.84 Å.", "Its binding energy with a vacancy of Nb at 4.04 Å is 0.56 eV, so they attract. There the Si, which is on Nb, moves 0.21 Å away from the empty site. With other neighbours it is −0.08 eV for O at 2.02 Å. Each is counted from the solute and the vacancy in cells of their own, with every cell corrected for its strain. A lone vacancy takes 1.15 eV on Nb and 1.80 eV on O, in the growth for which the heat of solution is given. A kind that takes over 0.3 eV more than the cheapest is rare, and its binding doesn't count. Each cell is also set against the host as that relaxes once the cell's defects are undone. Against the undistorted host, the binding of 0.56 eV would be 0.41 eV. In the cell that gives the binding of 0.56 eV, one Sr lies 6.7 Å away, about as far as the supercell reaches, yet its bond to one O, which is 4.5 Å from the defect, goes from 2.86 to 3.00 Å. So the distortion may be that of the defect and its copies together, and a lone one's may differ.", "No site between the atoms was calculated. Each cell was relaxed again after the Si, or a lone vacancy's neighbour, had been pushed 0.3 Å off its place, so that no symmetry could hold it. That lowered the cell's energy by 0.02 eV for the lone Si on Nb, 0.26 eV for the lone Si on O, 1.35 eV for the lone Si on Sr, 0.03 eV for the lone vacancy of Nb and 0.12 eV for the lone vacancy of O, and the results above are for those forms. A lower form may still have been missed. Zero-point motion and the entropy of vibrations are left out."]}, "run_times": {"this_property": ["Choice of a supercell: 2 s on 16 vCPUs (AMD EPYC).", "r²SCAN single point (5 atoms, 2,304 k-points): 15 s on 4 vCPUs (AMD EPYC).", "r²SCAN single point, 5 runs: from 32 s (59 atoms, 3×3×3 k-mesh, spin-polarised) to 3.7 min (59 atoms, 192 k-points, spin-polarised) on 16 vCPUs (AMD EPYC), summing to 8.1 min.", "r²SCAN single point, 2 runs (5 atoms, 2,304 k-points): 23 to 24 s each on 4 vCPUs (AMD EPYC).", "r²SCAN single point, 28 runs: from 49 s (60 atoms, 3×3×3 k-mesh, spin-polarised) to 9.5 min (59 atoms, 192 k-points, spin-polarised) on 16 vCPUs (AMD EPYC), summing to 79 min.", "r²SCAN relaxation in a fixed cell, 24 runs (3×3×3 k-mesh): from 22 s (60 atoms, 5 steps) to 7.8 min (60 atoms, spin-polarised, 24 steps) on 16 vCPUs (AMD EPYC), summing to 41 min.", "r²SCAN relaxation in a fixed cell, 5 runs (3×3×3 k-mesh): from 23 s (60 atoms, 5 steps) to 72 s (59 atoms, spin-polarised, 6 steps) on 16 vCPUs (AMD EPYC), summing to 3.4 min.", "Together these used 35 vCPU-hours.", "Its runs, timed or not, include those on the perfect crystal, but not any shared ones behind its elements' energies and its competing phases."]}}